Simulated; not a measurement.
{"formula": "FeP3O11", "space_group": "C2/c", "property": "orbital make-up of the electronic states", "method": {"name": "r²SCAN+U (U = 2.5 eV on Fe), with Löwdin's projections of the states", "program": "our DFT code", "known_error": "In our tests on eleven compounds of Cr to Ni, VASP's U, which acts on other orbitals than our DFT code's, gave the d states 1 to 9 points more of the valence edge, in one made the lowest empty state another band's, and moved the d states' centre up by up to 0.4 eV and the anion's p down by up to 0.6 in the five where those were compared, while another choice of orbitals often changes a share by 10 to 60% of itself."}, "notes": ["Our DFT code projects the states on free atoms' orbitals, made orthogonal by Löwdin's method, and our own script averages over energy, so counts and shares are approximate.", "A shell's centre is the mean energy of the middle 80% of its filled states, over all its element's atoms, and its marks are the means around their 10% and 90% points. Its count includes its share of the bonds, so a formally empty shell has one too.", "What a shell has below the lowest energy that is counted, as in the 2s bands of N, O and F, is left out, so its count can be short.", "Energies are from the valence-band top, and states are counted down to −12 eV. A shell may have gaps between its marks, so its centre is a mean and needn't be a level. Weight in a distant band can pull a mark far out, and the centre too.", "The U lowers the filled states of the shell that it acts on and raises the empty ones, so these figures depend on its size.", "The shares of the highest filled and the lowest empty state are means over any states that are degenerate with them. Those within 0.3 eV can differ, since a flatter band nearby can outweigh that state.", "The rest of the states lies in shells that aren't named, such as most elements' outer s, or in no orbital, as between the atoms. Most metals' empty p shells aren't projected on, so their neighbours' counts and shares take in part of that weight.", "The remaining notes are on the crystal's structure and ground state.", "In our tests on oxides, the gap in r²SCAN with a U missed measured ones by 0.5 eV on average, and was about as often too wide as too narrow.", "r²SCAN+U can choose the wrong magnetic order, or give one to a crystal that really has none."], "values": {"filled_shells": {"Fe 3d": {"electrons_per_atom": 5.5, "centre_eV": -6.04, "lower_mark_eV": -7.8, "upper_mark_eV": -2.2}, "P 3p": {"electrons_per_atom": 1.1, "centre_eV": -5.77, "lower_mark_eV": -9.5, "upper_mark_eV": -2.2}, "O 2p": {"electrons_per_atom": 4.8, "centre_eV": -3.39, "lower_mark_eV": -7.6, "upper_mark_eV": -1.0}}, "shares_within_0.3_eV_of_the_valence_band_top_percent": {"O 2p": 95, "Fe 3d": 1, "P 3p": 1, "the rest": 4}, "shares_within_0.3_eV_of_the_conduction_band_bottom_percent": {"Fe 3d": 91, "O 2p": 7, "P 3p": 1, "the rest": 1}, "shares_of_the_highest_filled_state_percent": {"O 2p": 94, "Fe 3d": 2, "the rest": 3}, "shares_of_the_lowest_empty_state_percent": {"Fe 3d": 91, "O 2p": 6, "P 3p": 1, "the rest": 1}}, "structure": {"cell": {"a": 12.138, "b": 7.691, "c": 9.077, "beta": 108.86}, "sites": [["Fe", "4c", 0.25, 0.25, 0], ["P", "4e", 0, 0.6806, 0.25], ["P", "8f", 0.1651, 0.4097, 0.2941], ["O", "4e", 0, 0.1815, 0.25], ["O", "8f", 0.0775, 0.4506, 0.686], ["O", "8f", 0.0781, 0.2224, 0.8858], ["O", "8f", 0.083, 0.29, 0.3632], ["O", "8f", 0.2179, 0.3085, 0.1955], ["O", "8f", 0.241, 0.5023, 0.9379]], "relaxed_in": "r²SCAN+U (U = 2.5 eV on Fe)", "starting_structure": "a calculated one from the Alexandria database"}, "ground_state": {"method": "r²SCAN+U", "program": "our DFT code", "energy_above_hull_meV_per_atom": 129, "magnetic_order": "antiferromagnetic"}, "run_times": {"this_property": ["Our DFT code, r²SCAN+U single point with density of states (30 atoms, 48 k-points, 567-point k-mesh for the density of states, spin-polarised): 3.0 min on 16 vCPUs (AMD EPYC)."]}}